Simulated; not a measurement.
{"formula": "BaZnInGa2", "space_group": "Imm2", "property": "Bader charges", "method": {"name": "r²SCAN, with Bader's analysis of the density", "program": "our DFT code", "known_error": "In our tests on over 100 crystals, our DFT code's and VASP's mean charges of an element differed by 0.01 e in the median, and by about 0.3 e at most, in perchlorates, where our DFT code's match a calculation with all the electrons."}, "notes": ["Sites are numbered by element in the order of the structure's list, and are given only where an element's atoms differ by 0.05 e or more.", "A Bader charge is not an oxidation state: in a salt it's usually smaller, and in an alloy it also counts how the atoms share the space.", "Our own script averages the atoms' charges, and gives any maximum of the density on a bond between two like atoms of a non-metal or metalloid to those atoms.", "Electrons between the atoms, as in an electride, count as an atom's unless the density has a maximum there."], "structure": {"cell": {"a": 4.571, "b": 4.584, "c": 11.363}, "sites": [["Ba", "2a", 0, 0, 0], ["Zn", "2a", 0, 0, 0.3857], ["In", "2b", 0, 0.5, 0.7528], ["Ga", "2a", 0, 0, 0.613], ["Ga", "2b", 0, 0.5, 0.2537]], "relaxed_in": "r²SCAN", "starting_structure": "a calculated one from the Alexandria database"}, "values": {"mean_charges_e": {"Ba": 1.21, "Zn": -0.29, "In": -0.14, "Ga": -0.39}, "charges_of_unlike_sites_e": {"Ga1": -0.48, "Ga2": -0.3}, "mean_basin_volumes_Å3": {"Ba": 26.9, "Zn": 20.1, "In": 25.4, "Ga": 23.3}}, "ground_state": {"method": "r²SCAN", "program": "our DFT code", "energy_above_hull_meV_per_atom": 30, "magnetic_order": "none"}, "run_times": {"this_property": ["Our DFT code, r²SCAN single point with Bader charges (5 atoms, 864 k-points): 42 s on 4 vCPUs (AMD EPYC)."]}}